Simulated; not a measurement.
{"property": "capture of carriers at a defect's level", "host": "β-Ga₂O₃", "formula": "Ga2O3", "space_group": "C2/m", "defect": "Mg on a site of Ga next to an interstitial Ga", "symbol": "Mg_Ga–Ga_i", "level": "(+1/0)", "lies_on": "site 2 of Ga's 2 kinds (6 O at a mean 2.00 Å in the crystal)", "series": ["Capture at the levels of Mg_Ga–Ga_i in β-Ga₂O₃", "Capture at the (+1/0) level of Mg_Ga in β-Ga₂O₃, alone and with a neighbouring defect", "Capture at the (+1/0) level of Ga_i in β-Ga₂O₃, alone and with a neighbouring defect"], "method": "Every value is calculated by DFT, and not measured, in our plane-wave PAW DFT code. Each is under its method's name: the screened hybrid HSE06; DD-r²SCAN, which is r²SCAN with a share of 1/ε∞ = 0.265 of unscreened exact exchange; the middle-range hybrid HISS; or plain r²SCAN, whose gap is too narrow. The cell has 170 sites, on r²SCAN's lattice, with one mean-value k-point and smooth cutoffs centred on 510 eV (HSE06 and HISS) and 540 eV (DD-r²SCAN and r²SCAN). Each charge's start came from a search of many sites, shapes and spins in r²SCAN and HSE06, on an earlier build. HSE06 relaxed those starts. To find two states that a downhill path joins, one charge's structure is then given the other charge and relaxed. Each method relaxed both states at those spins, and followed each along the line through the minima, with closed shells kept unpolarised. Lower electronic states were searched for at both minima's structures, and not at the other points. The points take a looser SCF tolerance than the default, which moved a test's energy by under 0.2 meV. Where the carrier leaves its orbital on the defect, the difference of the two curves is extended as a straight line. Levels have Kumagai and Oba's correction (Phys. Rev. B 89, 195205), and count from that method's own band edges. The ions beyond the cell are added, as a second vibration that a point charge displaces, to the relaxation energies, Huang–Rhys factors, light, barriers and cross-sections. Cross-sections follow Alkauskas, Yan and Van de Walle (Phys. Rev. B 90, 075202), on each method's anharmonic curves. All take HSE06's electron–phonon coupling with the bands within 26 meV of the edge, uncorrected for the cell's charge, and a point charge's Sommerfeld factor at HSE06's harmonic mean mass. That analysis is by our own code. There is no spin–orbit coupling, dispersion term, vibrational entropy or narrowing of the gap by vibrations.", "lab_check": {"result": "This kind missed most of the marks that were set before it was compared with measurements. Only its levels passed. The figures are HSE06's, mostly for Si, Ge and GaN, and no gate oxide or silicon nitride was checked.", "levels": "Passed in HSE06 and DD-r²SCAN, and missed in the other two. 55 of 57 were found, and missed by 0.13 eV on average (10% of the gap), and by up to 0.67. DD-r²SCAN's missed by 0.13, HISS's by 0.18 and r²SCAN's by 0.28. Differences within a host missed by 0.14 eV, which is 90% of their mean size, though those over 0.2 eV had the right sign in 93% of pairs. The only three in oxides (Ga₂O₃ and ZnO) were all about 0.4 eV too shallow (34 to 71% of their depth). HSE06's gaps of GaN and AlN are 8% too narrow, and the other hybrids' 5 to 16% too wide. Oxides' gaps may be further off.", "relaxation_energies": "Missed. 20 were too large by 0.17 eV on average (53% of the measured mean), as an offset and not a factor, and the other hybrids' were larger still. In GaN about 0.07 eV of that comes from how the measured ones are defined. Changes within a host were good to 28%, and those over 0.1 eV had the right sign in 96% of pairs. Ten phonon energies were 37% too low, largely as they leave out the ions beyond the cell.", "light": "Missed. All 16 energies were too low, by 0.45 eV on average (17%; DD-r²SCAN's missed by 12% and HISS's by 11%) and by up to 1.3 in ZnO, though changes over 0.2 eV within a host all had the right sign. Ten widths in GaN were within 11% on average, but their order was unreliable.", "cross_sections": "Missed badly. 30 of 44 got a value. The 16 that release under three times their relaxation energy were off by a median factor of 10, and by up to 10⁵. The other 14 were off by a median factor of about 6,000, and by up to 10¹⁰ or more, nearly all too low, as were all 7 at attractive centres.", "barriers": "Missed. The cross-sections' own had a value for only 11, which missed by 0.02 eV on average, or as much as their size. Of the 16 classical barriers on the curves, 8 were under 0.1 eV, and the rest were 0.12 to 2.3 eV. So a high barrier or a small cross-section here doesn't show that the real capture is slow."}, "known_error": "A random sample, of 69 levels of 25 defects, was repeated in HSE06 in a cell about twice as large, at one k-point. In gaps over 2 eV the levels moved by 0.3% of the gap on average, the relaxation energies by 1.5% of their mean and the barriers by 5% of theirs. In narrower gaps those were 1.3%, 7% and 27%, the last mostly in a few cases. Cross-sections typically moved under twofold, but at worst by over 10⁵ (in Ge). By the later, fuller set of those repeats, about one in nine distances between the minima, and one in seven Huang–Rhys factors, moved by 10% or more. Searching 26 crossings in all coordinates changed their barriers by about 20% of their mean, and lowered 5 by over 0.1 eV. In a small cell, VASP's HSE06 repeated 172 sums of the two relaxation energies to 0.3% of their mean in the wider gaps, and to 0.5% in the narrower. In one more it ended in another electronic state, and was 55% higher. A barrier that rests on an extended curve is rough. Searching 61 defects again, with three times the random moves, found a lower state at 7 of their 183 stable charges (4%).", "definitions": "Q is the mass-weighted distance along the straight line from the higher charge's minimum (x = 0) to the lower's (x = 1). A charge's relaxation energy is its energy at the other's structure above its own minimum. Its phonon energy is from the cell's curvature along Q about that minimum, and its Huang–Rhys factor counts the phonons in its relaxation. A barrier on the curves is the least classical energy at which the two states meet, with the carrier at its band's edge. Tunnelling or a crossing off the line can make a real activation energy far lower, and a repulsive centre's field adds to it. Marcus's is (released − λ)²/4λ, for the mean relaxation energy λ, where the two are within twofold. A capture is inverted if it releases more than the final charge's relaxation energy. Light's energies are vertical ones, between the level and that band's edge. They're given where they lie in the gap and both charges keep the carrier on the defect, and don't show that it glows. A width is at half height, for a Gaussian. It takes one vibration along the line for all those in the cell, and so is narrower than they would give wherever soft and stiff ones both take part. A cross-section is for direct capture by many phonons alone, into one final structure, and is the coefficient over √(3kT/m), with the density-of-states mass. It leaves out capture through excited or hydrogen-like states, other vibrations, Auger capture and light, so a real one can be far larger. The carrier is taken to be in its band, though many oxides trap holes by themselves. A host's atom between the sites, with an empty site beside it, has sometimes just swung aside by about 1 Å, with its bonds whole. A small v is a vacancy.", "notes_with_values_in_HSE06_unless_they_name_another_method": ["In this host HSE06 traps a hole with no defect, about 0.24 eV from its band's edge. So a defect binds one only by as much as its level is deeper than that.", "Some of these results are doubtful; see the notes after them."], "band_gap_eV": {"HSE06": 4.21, "DD-r²SCAN": 5.54, "HISS": 5.39, "r²SCAN": 3.02}, "level_above_valence_band_eV": {"HSE06": 3.85, "DD-r²SCAN": 4.63, "HISS": 4.52, "r²SCAN": 2.97}, "distance_between_the_minima_u½Å": {"HSE06": 2.59, "DD-r²SCAN": 4.81, "HISS": 5.08, "r²SCAN": 2.51}, "longest_move_of_an_atom_Å": {"HSE06": 0.26, "DD-r²SCAN": 0.41, "HISS": 0.43, "r²SCAN": 0.25}, "part_of_each_relaxation_energy_from_ions_beyond_the_cell_eV": 0.3, "states": [{"charge": 1, "net_spin_μB": 1, "structure_in_HSE06": "One Ga lies between the sites, with 4 O at 1.82 to 2.20 Å and 1 Ga at 2.48 Å. One Ga lies between the sites, with 4 O at 1.82 to 2.02 Å and 1 Ga at 2.48 Å. One Mg lies on a 6-fold site of Ga, with 6 O at 2.01 to 2.17 Å. A 6-fold site of Ga is empty, 1.03 Å from the Ga, 1.45 Å from the Ga and 3.06 Å from the Mg.", "relaxation_energy_eV": {"HSE06": 1.28, "DD-r²SCAN": 1.51, "HISS": 1.59, "r²SCAN": 1.1}, "phonon_energy_meV": {"HSE06": 32, "DD-r²SCAN": 25, "HISS": 25, "r²SCAN": 28}, "Huang_Rhys_factor": {"HSE06": 34.0, "DD-r²SCAN": 52.0, "HISS": 55.0, "r²SCAN": 32.0}}, {"charge": 0, "net_spin_μB": 0, "structure_in_HSE06": "One Ga lies between the sites, with 4 O at 1.88 to 2.13 Å and 1 Ga at 2.25 Å. One Mg lies on a 6-fold site of Ga, with 6 O at 2.02 to 2.20 Å. Those two atoms are 3.32 Å apart. Of the host's other atoms, these have drawn apart: Ga–O from 1.94 to 3.01 Å, Ga–O from 2.01 to 2.89 Å and Ga–O from 1.94 to 3.03 Å.", "relaxation_is_a_rough_one_from_an_extended_curve_in": "HSE06, DD-r²SCAN and r²SCAN", "relaxation_energy_eV": {"HSE06": 0.95, "DD-r²SCAN": 1.24, "HISS": 1.31, "r²SCAN": 0.85}, "phonon_energy_meV": {"HSE06": 37, "DD-r²SCAN": 25, "HISS": 25, "r²SCAN": 32}, "Huang_Rhys_factor": {"HSE06": 21.0, "DD-r²SCAN": 42.0, "HISS": 45.0, "r²SCAN": 21.0}}], "electron_capture": {"reaction": "Mg_Ga–Ga_i(+1) + e⁻ → Mg_Ga–Ga_i(0)", "centre": "attractive", "energy_released_eV": {"HSE06": 0.36, "DD-r²SCAN": 0.92, "HISS": 0.87, "r²SCAN": 0.05}, "barrier_rests_on_an_extended_curve_in": "DD-r²SCAN and r²SCAN", "barrier_on_the_curves_eV": {"DD-r²SCAN": 0.03, "HISS": 0.07}, "Marcus's_barrier_eV": {"HSE06": 0.13, "DD-r²SCAN": 0.04, "HISS": 0.06, "r²SCAN": 0.22}, "absorbed_light_that_frees_the_carrier_eV": {"HSE06": 1.64, "DD-r²SCAN": 2.43, "HISS": 2.46, "r²SCAN": 1.15}, "direct_multiphonon_cross_section_at_300_K_cm²": {"HSE06": 4.8e-14, "r²SCAN": 1.5e-15}, "in_HSE06": {"coupling_eV_per_u½Å": 0.26, "coupling_taken_at": "Mg_Ga–Ga_i(0)", "Sommerfeld_factor_at_300_K": 7.7, "coefficient_at_300_K_cm³_per_s": 1.1e-06, "cross_section_cm²": {"150 K": 1.8e-14, "450 K": 8.1e-14}, "its_activation_energy_near_300_K_eV": 0.04}}, "hole_capture": {"reaction": "Mg_Ga–Ga_i(0) + h⁺ → Mg_Ga–Ga_i(+1)", "centre": "neutral", "energy_released_eV": {"HSE06": 3.85, "DD-r²SCAN": 4.63, "HISS": 4.52, "r²SCAN": 2.97}, "barrier_on_the_curves_eV": {"DD-r²SCAN": "over 2.5", "HISS": "over 2.5"}, "Marcus's_barrier_eV": {"HSE06": 1.68, "DD-r²SCAN": 1.92, "HISS": 1.63, "r²SCAN": 1.01}, "emitted_light_eV": {"HSE06": 2.57, "DD-r²SCAN": 3.11, "HISS": 2.93, "r²SCAN": 1.87}, "its_width_at_0_K_eV": {"HSE06": 0.58, "DD-r²SCAN": 0.5, "HISS": 0.5, "r²SCAN": 0.55}, "doubts_on_the_cross_section": "In HSE06 the capture releases over three times its relaxation energy, where one vibration gives far too little, and other routes usually take over.", "direct_multiphonon_cross_section_at_300_K_cm²": {"HSE06": "under 1e-24", "r²SCAN": 3.8e-23}, "in_HSE06": {"coupling_eV_per_u½Å": 0.02, "coupling_taken_at": "Mg_Ga–Ga_i(0)", "Sommerfeld_factor_at_300_K": 1.0}}, "agreement_between_methods": {"the_level_lies": {"in the gap's upper half": "HSE06, DD-r²SCAN, HISS and r²SCAN"}, "the_lower_barrier_on_the_curves_is": {"the electron's": "HSE06, DD-r²SCAN, HISS and r²SCAN"}, "the_electron's_capture_is": {"not inverted": "HSE06, DD-r²SCAN, HISS and r²SCAN"}, "the_hole's_capture_is": {"inverted": "HSE06, DD-r²SCAN, HISS and r²SCAN"}, "range_of_λ_among_the_hybrids_as_percent_of_its_mean": 26}, "atoms_in_HSE06": {"orbital_that_takes_the_carrier": "By Löwdin's projections at x = 0.5 and one k-point, which can make like atoms differ, it has 25% on Ga1 (mostly s), 16% on Ga2 (mostly p), 9% on O1 (mostly p), 8% on O3 (mostly p) and 5% on O6 (mostly p), and 7% on the half of the atoms that is furthest from the defect.", "bonds_and_near_distances_that_change_most_Å_from_+1_to_0": ["Ga1–O12 2.204 → 2.479", "Ga1–Ga2 2.481 → 2.253", "O9–Ga2 2.016 → 2.134", "O3–Ga2 1.856 → 1.948", "O12–Ga3 2.100 → 2.013", "O6–Ga2 1.909 → 1.990"], "columns": "atom | place at x = 0, in Å from the defect's middle | move to x = 1, in Å | moments at x = 0 and 1, in μB | Bader charges likewise", "nearest_atoms": ["Ga1 | -0.84 -0.75 0.76 | 0.07 0.00 -0.13 | 0.28 0.00 | 1.57 1.28", "Ga2 | 1.01 -0.78 -0.89 | -0.09 0.03 0.04 | 0.17 0.00 | 1.70 1.46", "Mg1 | -0.09 2.30 0.05 | 0.02 -0.02 -0.02 | 0.01 0.00 | 1.76 1.76", "O1 | 0.40 0.87 -1.33 | 0.20 0.14 -0.09 | 0.09 0.00 | -1.36 -1.39", "O2 | -2.25 -0.76 -0.39 | -0.13 0.00 0.12 | 0.06 0.00 | -1.33 -1.35", "O3 | 0.36 -2.47 -1.30 | 0.15 -0.12 -0.07 | 0.08 0.00 | -1.33 -1.34", "O4 | -0.27 0.81 1.62 | -0.02 0.00 0.03 | 0.06 0.00 | -1.36 -1.38", "O5 | -0.28 -2.38 1.57 | -0.01 -0.01 0.02 | 0.06 0.00 | -1.33 -1.35", "O6 | 2.07 -0.78 0.70 | 0.05 0.00 0.04 | 0.06 0.00 | -1.35 -1.36", "O7 | -2.07 2.24 -0.31 | 0.01 -0.01 -0.01 | 0.00 0.00 | -1.39 -1.39", "O8 | 0.32 3.87 -1.13 | 0.00 0.01 0.00 | 0.00 0.00 | -1.40 -1.40", "O9 | 2.62 -0.78 -2.10 | 0.01 -0.01 -0.03 | 0.00 0.00 | -1.36 -1.35", "O10 | 1.86 2.24 0.80 | 0.00 0.01 0.01 | 0.00 0.00 | -1.39 -1.39", "O11 | -0.23 3.87 1.49 | 0.00 -0.01 0.00 | 0.00 0.00 | -1.38 -1.38", "O12 | -2.38 -0.77 2.34 | -0.09 -0.01 0.09 | 0.00 0.00 | -1.36 -1.35", "Ga3 | -4.47 -0.76 2.14 | 0.00 0.00 0.02 | 0.00 0.00 | 2.05 2.05"]}, "curves_in_HSE06": {"columns": "x | Q in u½Å | the cell's energy in eV above its own minimum, of Mg_Ga–Ga_i(+1) | of Mg_Ga–Ga_i(0). Brackets mark a point that the curve leaves out, as one charge's electrons are changing their state there or before it, and a dash one that wasn't obtained.", "points": ["-2.14 | -5.53 | 3.320 | (4.005)", "-0.96 | -2.50 | 0.421 | (1.063)", "-0.39 | -1.02 | 0.110 | (0.797)", "0.00 | 0.00 | 0.000 | (0.583)", "0.25 | 0.65 | 0.055 | 0.403", "0.50 | 1.29 | 0.230 | 0.213", "0.75 | 1.94 | 0.537 | 0.061", "1.00 | 2.59 | 0.983 | 0.000", "1.39 | 3.60 | 1.972 | 0.187", "2.01 | 5.19 | 4.302 | 1.417", "2.33 | 6.03 | (5.914) | 2.617"]}, "host_crystal": {"primitive_cell_Å": ["0.0000 3.0398 0.0000", "-1.3888 0.0000 5.6410", "6.1283 -1.5199 0.0022"], "supercell_matrix": [[-2, -2, -1], [-4, 1, 0], [1, -1, -2]], "nearest_image_Å": 12.6, "means_over_directions_in_r²SCAN": {"optical_permittivity": 3.78, "static_permittivity": 11.0, "mean_longitudinal_optical_phonon_meV": 80}, "masses_of_one_band_and_valley_in_HSE06": {"electron": {"density_of_states": 0.27, "harmonic_mean": 0.27}, "hole": {"density_of_states": 3.7, "harmonic_mean": 3.6}}}, "notes_on_the_results": {"notes_with_values_in_HSE06_unless_they_name_another_method": ["Mg_Ga–Ga_i(+1) is never the lowest charge (a negative U), by at least 0.34 eV: +2 and 0 are equal at 4.17 eV from the valence band's edge.", "This Mg_Ga–Ga_i(0) lies 0.03 eV above the lowest that was found at that charge. The level between the two charges' lowest states is at 3.82 eV from the valence band's edge.", "In DD-r²SCAN and HISS an atom ended over 0.25 Å from its start, so the values are for another structure than HSE06's."]}, "run_times": ["HSE06 relaxation and search for lower electronic states in our DFT code, 3 runs (171 atoms): 22 to 28 s each on one H100.", "HSE06 in our DFT code: both charges' relaxations, the points of both curves, and the searches for lower electronic states (171 atoms): 190 s on one H100.", "HSE06 relaxation of the perfect supercell, and band edges in the primitive cell, in our DFT code (170 atoms): 19 s on one H200.", "HSE06 electron–phonon couplings with the band edges in our DFT code (171 atoms): 157 s on one H100.", "DD-r²SCAN in our DFT code: both charges' relaxations, the points of both curves, and the searches for lower electronic states (171 atoms): 295 s on one H100.", "DD-r²SCAN relaxation of the perfect supercell, and band edges in the primitive cell, in our DFT code (170 atoms): 17 s on one H200.", "HISS in our DFT code: both charges' relaxations, the points of both curves, and the searches for lower electronic states (171 atoms): 278 s on one H100.", "HISS relaxation of the perfect supercell, and band edges in the primitive cell, in our DFT code (170 atoms): 51 s on one H200.", "r²SCAN in our DFT code: both charges' relaxations, the points of both curves, and the searches for lower electronic states (171 atoms): 1,096 s on 32 vCPUs (Intel Xeon 6975P-C).", "r²SCAN relaxation of the perfect supercell, and band edges in the primitive cell, in our DFT code (170 atoms): 20 s on 32 vCPUs (AMD EPYC)."]}